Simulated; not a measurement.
{"formula": "Zr5Sn3", "space_group": "P6_3/mcm", "property": "relaxed structure and ground state", "method": {"name": "PBE", "program": "VASP 6.6.1", "in_general": "The crystal is relaxed with density functional theory in VASP, a plane-wave PAW code, using PBE, a GGA functional, with spin. DFT starts from a learned potential's guess (PET-MAD or PET-OMat) where that lies near the starting structure, and from the starting structure too where the guess goes far. A few collinear magnetic orders are tried wherever a moment survives, and the relaxation keeps the starting symmetry unless such an order lowers it. All this is at 0 K, for perfectly ordered crystals, without zero-point energy, spin–orbit coupling, a Hubbard U or long-range dispersion forces. VASP gives the energies, forces and stresses, and our own optimiser moves the atoms and the cell, with the stress corrected for the finite cutoff."}, "structure": {"cell": {"a": 8.535, "c": 5.808}, "sites": [["Zr", "4d", "1/3", "2/3", 0], ["Zr", "6g", 0.248, 0, 0.25], ["Sn", "6g", 0.6085, 0, 0.25]], "relaxed_in": "PBE", "starting_structure": "a calculated one from the Materials Project", "before_relaxation": {"space_group": "P6_3/mcm", "cell": {"a": 8.524, "c": 5.798}, "sites": [["Zr", "4d", "1/3", "2/3", 0], ["Zr", "6g", 0.2493, 0, 0.25], ["Sn", "6g", 0.6092, 0, 0.25]]}}, "values": {"volume_Å3_per_atom": 22.9, "density_g_per_cm3": 7.36, "formation_energy_eV_per_atom": -0.568, "band_gap_eV": 0.0, "magnetic_order": "none"}, "notes_on_the_results": {"notes": ["Relaxed Zr₅Sn₃: space group P6_3/mcm, 16 atoms in the primitive cell, 22.90 Å³ per atom, 7.36 g/cm³", "Neighbours: Zr1 has 8 Zr (2 at 2.90 and 6 at 3.58 Å) and 6 Sn at 3.01 Å. Zr2 has 5 Sn (2 at 2.93, 1 at 3.08 and 2 at 3.15 Å) and 10 Zr (4 at 3.58, 4 at 3.59 and 2 at 3.67 Å). Sn has 9 Zr at 2.93 to 3.15 Å and 2 Sn at 3.44 Å.", "Formation energy: −0.568 eV per atom, from hcp Zr (space group P6_3/mmc) and grey Sn (space group Fd-3m).", "Magnetism: no moments. No lower state came from starting with parallel spins.", "Band gap (PBE): none, so it is a metal. The density of states at the Fermi level, averaged over about 0.1 eV, is 0.57 per eV per atom."]}, "run_times": {"this_calculation": ["VASP, PBE single point, 4 runs (16 atoms): from 57 s (96 k-points, light settings) to 3.7 min (36 k-points, spin-polarised, light settings) on 32 vCPUs, summing to 10 min.", "The learned potential PET-OMat, finite-difference Hessian to precondition DFT's relaxation (16 atoms): 13 s on 4 vCPUs (AMD EPYC).", "VASP, PBE relaxation (16 atoms, 80 k-points, 3 steps): 3.0 min on 32 vCPUs (Intel Xeon).", "VASP, PBE single point with band energies (16 atoms, 175 k-points, bands at 47 k-points): 7.0 min on 32 vCPUs (AMD EPYC).", "Together these used 11 vCPU-hours."]}}